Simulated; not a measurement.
{"formula": "Rb3Pb2NpS6", "space_group": "C2/m", "property": "band gap", "method": {"name": "HSE06, without phonons or spin–orbit coupling", "program": "dft", "known_error": "We have no test on such magnets, and in our tests on four magnetic dioxides of actinides HSE06 missed the measured gap by 0.3 eV on average."}, "notes": ["Whether the gap is direct is judged in the zone of the magnetic cell, which is twice as large as the crystal's primitive cell and folds its bands.", "Spin–orbit coupling, which is left out, splits a partly filled f shell, and may change this gap markedly.", "The remaining notes are on the crystal's structure and ground state.", "A partly filled 5f shell has several states in r²SCAN, and a calculation can end in one that is up to 0.1 eV per atom above the lowest, with another gap and another ranking of the magnetic orders.", "The ground state's moments on neptunium are the spins alone, without the orbital moments that spin–orbit coupling brings. The real moments on neptunium, and their order, may be quite different, or they may vanish.", "r²SCAN puts the filled 5f levels of neptunium too high and the empty ones too low, so the real gap may be much wider than r²SCAN's.", "r²SCAN+rVV10 can choose the wrong magnetic order, or give one to a crystal that really has none."], "values": {"band_gap_eV": 1.43, "gap_type": "direct", "least_direct_gap_eV": 1.43, "band_gap_with_spin_orbit_eV": null}, "structure": {"cell": {"a": 7.336, "b": 12.614, "c": 7.839, "beta": 107.78}, "sites": [["Rb", "2a", 0, 0, 0], ["Rb", "4g", 0, 0.3226, 0], ["Pb", "4h", 0, 0.1667, 0.5], ["Np", "2d", 0, 0.5, 0.5], ["S", "4i", 0.2681, 0, 0.6996], ["S", "8j", 0.2171, 0.3497, 0.6978]], "relaxed_in": "r²SCAN+rVV10", "starting_structure": "a calculated one from the Alexandria database"}, "ground_state": {"method": "r²SCAN+rVV10", "program": "dft", "energy_above_hull_meV_per_atom": 0, "band_gap_eV": 0.8, "band_gap_with_spin_orbit_eV": 0.68, "magnetic_order": "antiferromagnetic"}, "notes_on_the_results": {"notes": ["HSE06 with spin–orbit coupling isn't set up here for magnets. The change that the coupling makes in r²SCAN+rVV10 would leave a gap of 1.31 eV, but what it does to this partly filled shell there needn't hold in HSE06."]}, "run_times": {"this_property": ["HSE06 single point with band energies, 2 runs (24 atoms, 12 k-points, bands at 7 k-points, spin-polarised): 24 to 33 min each on 32 vCPUs (Intel Xeon).", "PBEsol+U single point, 2 runs (24 atoms, 4 k-points, spin-polarised): 23 s to 4.3 min each on 4 vCPUs (Intel Xeon).", "PBEsol+U search for the lowest filling of the orbitals (24 atoms, 4 k-points, spin-polarised, light settings): 4.7 min on 4 vCPUs (Intel Xeon).", "Together these used 31 vCPU-hours."]}}